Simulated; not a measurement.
{"formula": "YPd9Sn2", "space_group": "P4/mmm", "property": "Bader charges", "method": {"name": "r²SCAN, with Bader's analysis of the density", "program": "our DFT code", "known_error": "In our tests on over 100 crystals, our DFT code's and VASP's mean charges of an element differed by 0.01 e in the median, and by about 0.3 e at most, in perchlorates, where our DFT code's match a calculation with all the electrons."}, "notes": ["Sites are numbered by element in the order of the structure's list, and are given only where an element's atoms differ by 0.05 e or more.", "A Bader charge is not an oxidation state: in a salt it's usually smaller, and in an alloy it also counts how the atoms share the space.", "Our own script averages the atoms' charges, and gives any maximum of the density on a bond between two like atoms of a non-metal or metalloid to those atoms.", "Electrons between the atoms, as in an electride, count as an atom's unless the density has a maximum there.", "The values leave out spin–orbit coupling."], "structure": {"cell": {"a": 4.047, "c": 12.024}, "sites": [["Y", "1a", 0, 0, 0], ["Pd", "1c", 0.5, 0.5, 0], ["Pd", "2e", 0, 0.5, 0.5], ["Pd", "2h", 0.5, 0.5, 0.337], ["Pd", "4i", 0, 0.5, 0.174], ["Sn", "2g", 0, 0, 0.3359]], "relaxed_in": "r²SCAN", "starting_structure": "a calculated one from the Alexandria database"}, "values": {"mean_charges_e": {"Y": 1.74, "Pd": -0.39, "Sn": 0.87}, "charges_of_unlike_sites_e": {"Pd1": -0.59, "Pd2": -0.29, "Pd3": -0.28, "Pd4": -0.44}, "mean_basin_volumes_Å3": {"Y": 13.1, "Pd": 17.0, "Sn": 15.6}}, "ground_state": {"method": "r²SCAN", "program": "our DFT code", "energy_above_hull_meV_per_atom": 3, "magnetic_order": "none"}, "run_times": {"this_property": ["Our DFT code, r²SCAN single point with Bader charges (12 atoms, 432 k-points): 35 s on 4 vCPUs (AMD EPYC)."]}}